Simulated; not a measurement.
{"formula": "Mg2Ge", "space_group": "Fm-3m", "property": "relaxed structure and ground state", "method": {"name": "LAK", "program": "VASP 6.6.1", "in_general": "The crystal is relaxed with density functional theory in VASP, a plane-wave PAW code, using LAK, a meta-GGA functional, with spin. DFT starts from a learned potential's guess (PET-MAD or PET-OMat) where that lies near the starting structure, and from the starting structure too where the guess goes far. A few collinear magnetic orders are tried wherever a moment survives, and the relaxation keeps the starting symmetry unless such an order lowers it. All this is at 0 K, for perfectly ordered crystals, without zero-point energy, spin–orbit coupling, a Hubbard U or long-range dispersion forces. VASP gives the energies, forces and stresses, and our own optimiser moves the atoms and the cell, with the stress corrected for the finite cutoff."}, "structure": {"cell": {"a": 6.384}, "sites": [["Mg", "8c", 0.25, 0.25, 0.25], ["Ge", "4a", 0, 0, 0]], "relaxed_in": "LAK", "starting_structure": "a measured one from the Crystallography Open Database", "before_relaxation": {"space_group": "Fm-3m", "cell": {"a": 6.378}, "sites": [["Mg", "8c", 0.25, 0.25, 0.25], ["Ge", "4a", 0, 0, 0]]}}, "values": {"volume_Å3_per_atom": 21.68, "density_g_per_cm3": 3.09, "formation_energy_eV_per_atom": -0.225, "band_gap_eV": 0.72, "least_direct_gap_eV": 2.07, "magnetic_order": "none"}, "measured": ["Measured at an unlisted temperature: a = 6.378 Å (Wyckoff, Crystal Structures, volume 1, 1963; COD 9009014). That cell is probably in the old kX units, and so may be 0.2% too short. The relaxed volume is 0.3% larger."], "notes_on_the_results": {"notes": ["Relaxed Mg₂Ge: space group Fm-3m, 3 atoms in the primitive cell, 21.68 Å³ per atom, 3.09 g/cm³", "Neighbours: Mg has 4 Ge at 2.76 Å and 6 Mg at 3.19 Å. Ge has 8 Mg at 2.76 Å [cube].", "Formation energy: −0.225 eV per atom, from hcp Mg (space group P6_3/mmc) and Ge (space group Fd-3m).", "Magnetism: no moments survive from a start with parallel spins.", "Band gap (LAK): 0.72 eV, indirect, from Γ to X. The least direct gap is 2.07 eV, at Γ."]}, "run_times": {"this_calculation": ["The learned potential PET-MAD, first guess at the structure, which DFT may not use (3 atoms): 15 s on 4 vCPUs (AMD EPYC).", "VASP, LAK single point, 2 runs (3 atoms): 27 s (4×4×4 k-mesh, spin-polarised, light settings) and 27 s (7×7×7 k-mesh) on 4 vCPUs (AMD EPYC).", "The learned potential PET-OMat, finite-difference Hessian to precondition DFT's relaxation (3 atoms): 11 s on 4 vCPUs (AMD EPYC).", "VASP, LAK relaxation (3 atoms, 5×5×5 k-mesh, 3 steps): 64 s on 4 vCPUs (AMD EPYC).", "VASP, LAK single point with band energies (3 atoms, 7×7×7 k-mesh, bands at 96 k-points): 1.7 min on 4 vCPUs (AMD EPYC).", "Together these used 16 vCPU-minutes."]}}